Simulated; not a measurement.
{"formula": "La2Ir2Zn", "space_group": "C2/c", "property": "optical response and colour of a metal", "method": {"name": "r²SCAN", "program": "dft", "known_error": "In our tests on 21 metals, its reflectance near 633 nm missed the measured one by 4 percentage points in the median, but by 19 to 28 in copper, TiN and AuAl₂, and in an earlier test by 38 in VN."}, "notes": ["The spectrum is that of independent particles, without local fields or spin–orbit coupling. The free electrons' damping isn't calculated, but taken as 0.1 eV. The transitions between bands are smeared by 0.1 eV, and their lifetimes, which would smooth peaks and dips, are left out.", "A reflectance is a flat surface's at normal incidence, and the colour is that of its mirror reflection in daylight. They and ε are means over polarisations. The film is free-standing and has that mean ε, and the sunlight is AM1.5G. The sphere is far smaller than the wavelength, and a value for a range is a mean over photon energy.", "r²SCAN misplaces the f levels of La, so the transitions from or to them are unreliable.", "The lowest plasmon is taken as the first energy at which ε₁ rises through zero with an ε₂ under 2, or under 5 if that zero is sharp. The strongest peak of energy loss can lie far higher. Over 8 eV ε₁ often grazes zero, so the plasmon can be many eV wide, and another zero could have counted. Its energy hasn't been tested against measurement."], "structure": {"cell": {"a": 10.095, "b": 5.631, "c": 8.184, "beta": 107.34}, "sites": [["La", "8f", 0.1461, 0.1513, 0.1478], ["Ir", "8f", 0.1347, 0.3495, 0.5221], ["Zn", "4e", 0, 0.6202, 0.25]], "relaxed_in": "r²SCAN", "starting_structure": "a calculated one from the Open Quantum Materials Database"}, "values": {"unscreened_plasma_energy_of_free_electrons_eV": 2.26, "least_unscreened_plasma_energy_over_polarisations_eV": 2.05, "polarisation_of_plasmon_and_onset": "in the direction in which the crystal conducts best", "lowest_plasmon_eV": 12.08, "interband_onset_eV": null, "reflectance_percent": {"450 nm": 50, "550 nm": 48, "633 nm": 52, "650 nm": 52}, "permittivity_at_633_nm": {"ε1": 2.9, "ε2": 20}, "interband_ε2": {"0.5 eV": 76, "0.75 eV": 40, "1 eV": 26, "1.25 eV": 25, "1.5 eV": 25, "2 eV": 19, "3 eV": 18, "5 eV": 8.6}, "colour_CIELAB": {"L*": 75, "a*": 3, "b*": -1, "C*": 3}, "sunlight_absorbed_by_an_opaque_piece_percent": 46, "daylight_through_a_10_nm_film_percent": 25, "width_of_hyperbolic_range_eV": 0.0, "absorption_of_a_small_sphere_in_water_um2_per_um3": {"400 to 700 nm": 13, "700 to 1350 nm": 4.9}, "mean_interband_ε2_from_800_to_2500_nm": 34}, "ground_state": {"method": "r²SCAN", "program": "dft", "energy_above_hull_meV_per_atom": 0, "magnetic_order": "none"}, "notes_on_the_results": {"notes": ["The free electrons' plasma energy is 2.26 eV (2.6 at 3° from c, 2.1 nearly perpendicular to the bc plane and 2.1 along b). The plasmon is given for light polarised in the direction in which the crystal conducts best. That polarisation's ε₁ first rises through zero at 0.79 eV, but with an ε₂ of 31 that is too damped to count as a plasmon. The lowest zero that is sharp, or has little loss, is the plasmon at 12.08 eV.", "For light polarised in the direction in which the crystal conducts best, the ε₂ of the transitions between bands is already over 1 at 0.3 eV, the lowest energy that is looked at, so no onset is given. A clear window, in which it stays under 1 just above the plasmon, is looked for only where the plasmon lies under 5 eV.", "At 633 nm, by axis, ε is −2.1 + 18i at 21° from a, 4.4 + 23i at 39° from c and 6.5 + 18i along b. Depending on the polarisation, the reflectance runs from 48 to 54%, a contrast of 7 points by the unrounded values.", "The absorption of a small sphere of it in water has no strong, clear peak between 0.5 and 5 eV, but rises to 64 μm² per μm³ by 5 eV. The sphere's plasmon needs ε₁ near −3.5 and a small ε₂.", "From 0.3 eV, the lowest energy that is looked at, to 1.01 eV, ε₁ is negative for one polarisation and positive for another, and that is the widest of several such stretches. But to count as hyperbolic it has to be larger in size than ε₂ in both, and no such range is 0.05 eV wide. Within that stretch it comes nearest at 0.89 eV, where ε is −7.4 + 28i along b and 7.0 + 26i at 30° from c."]}, "run_times": {"this_property": ["r²SCAN single point with independent-particle optics (10 atoms, 300 k-points, 200 bands, k·p interpolation between the k-points): 91 s on 16 vCPUs (AMD EPYC)."]}}